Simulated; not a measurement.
{"film": "amorphous In–Hf–Zn oxide (In:Hf:Zn = 3:1:2)", "atoms_in_a_cell": {"In": 30, "Hf": 10, "Zn": 20, "O": 85}, "method": "Plane-wave PAW calculations in our DFT code, on periodic amorphous cells of 52 to 72 metal atoms, which a learned potential quenched and r²SCAN relaxed. The other methods are single points there, and the nuclei are at rest. DD-PBE0 has 1/ε∞ of exact exchange, and HISS is a double range-separated hybrid. DD-RSH-CAM has Thomas and Fermi's range here, counting any filled outer d shells, which isn't fitted to ε(q) as the published method's is. In the gaps that share is 0.251 and that range 1.27 Å⁻¹, while for ε∞ DD-PBE0's share is 1.11 over r²SCAN's ε∞ of the cell. The structures are from the one k-point (¼, ¼, ¼), and the levels and masses from a 2×2×2 mesh that includes Γ. Permittivities are by perturbation theory, with the field on a shifted 2×2×2 mesh in r²SCAN, and at that one k-point in DD-PBE0, which lowered a hybrid's ε∞ by 1% in a cell of InGaZnO₄. The middle of the smooth cutoff is at 540 eV, or 510 in the hybrids and 570 in TASK, and the ageing's trials were at 330.", "film's_making": "The film is modelled by 6 cubic and periodic cells of 145 atoms, with no surface and no hydrogen of their own. They're fully oxidised (In at +3, Hf at +4, Zn at +2), so no cation dopes them, and they have no carriers. A learned potential cooled each from a melt, at 30 K/ps from 1,900 to 700 K, at no pressure. Its cations began mixed at random, and cells so small can't show whether they would separate. 1 more of this film's cells was dropped for beginning to crystallise. r²SCAN relaxed the cells to zero pressure, though a cube keeps a shear stress, mostly of 1 to 2 GPa, and aged them: it put a vacancy (neutral, and +2) or a proton at each O, or a hydride beside each metal atom, relaxed, undid that and relaxed again, and kept forms that were over 0.04 eV lower with no O–O or metal–metal bond. A wider search can still find lower ones. A sputtered or ALD film isn't made so, and its structure may differ.", "definitions": "The gap is from the highest filled level to the lowest empty one. The former is a localised tail state, so it isn't a Tauc gap. An edge's zero is the electrostatic potential within 0.5 Å of the O nuclei, less the free atom's, as a mean. It depends on the PAW datasets, so only changes between films in one method mean anything. Those aren't band offsets, since the zero moves with O's neighbours, as a core level does. The mass is the mean of three at the conduction band's minimum, with no carriers. The ions' part is harmonic and at fixed strain, and one soft mode can raise it greatly, so a film's is its cells' median. A metal atom is bonded to each O within 2.65 Å for In, 2.75 Å for Hf and 2.5 Å for Zn. The number of atoms that a state is spread over is the inverse of the sum of their shares' squares. Bragg strength is the mean of the three largest |⟨exp(ik·r)⟩|², and crystal-like atoms are counted by Steinhardt's q₆, each for the more ordered of the cations and the anions. A cell that passed 0.35 or 25% was dropped.", "known_errors": "The following tests are of the same methods in amorphous In–Ga–Zn oxides, and not in this film. In one cell of InGaZnO₄, Γ alone gave gaps within 0.05 eV (1.1%) of this mesh's in r²SCAN, TASK, HSE06, PBE0, DD-RSH-CAM and G₀W₀, and finer meshes raised r²SCAN's ε∞ by 0.4%. G₀W₀'s gap there, at Γ, was 21% wider from HSE06 than from r²SCAN. Before any ageing, eight cells of InGaZnO₄ that were three times as large had mean gaps at Γ 11 ± 4% narrower in r²SCAN and 7 ± 2% in HSE06 than eight of 168 atoms (with standard errors). So the gap isn't converged in size, probably since a larger cell holds a deeper tail state. In r²SCAN those cells were 1.3 ± 0.8% denser, and their mean bonds 0.1 to 0.2% longer. For ten cells drawn at random across the films, r²SCAN in VASP (at 600 eV, with its own PAW datasets) gave gaps at Γ 1.2 to 2.7% narrower than our DFT code's, and pressures of 0.8 to 1.1 GPa, which our DFT code's stiffnesses turn into 0.8 to 1.2% more volume. With harder datasets, at 750 eV and Γ alone, one of them had −0.6 GPa.", "lab_check": "Measured amorphous oxides with Sn, Si or Mg were compared with the nearest of our films, or with a mean of two. Films with W, Al, Hf or any other added cation weren't checked, nor were any masses, edges or permittivities. Four densities, of In–Si and In–Sn oxides, were 7.2% off in r²SCAN (root mean square), and their changes by 60% of the measured ones, which misses our bars of 5 and 50%. In–Si's three were 5 to 9% too high and In–Sn's 4% too low, but they were measured in different ways. With no bar set, ours were 16 and 21% denser than an ALD Sn–Zn oxide and SnO₂ from solution. The peaks of nine In–O, Sn–O and Zn–O bond lengths were 0.8% off (root mean square), within our bar of 2%. Against six measured gaps of oxides with Sn or Mg, HSE06's were 17 to 45% too narrow (31% on average), which misses our bar of 15%, r²SCAN's 63% and TASK's 36%, while DD-RSH-CAM's were on average 18% too wide. HISS's and DD-PBE0's were 12 and 15% off, either way (root mean squares). No method gave the changes from film to film better than guessing none, though the papers' ways of reading a gap differ by about as much as their films do. A measured gap is an extrapolated onset, which leaves out the tail states that set these.", "cell": 5, "structure_in_r²SCAN": {"cube's_side_Å": 12.2114, "positions_Å": ["In 2.173 2.131 6.653", "In 1.332 5.966 9.308", "In 3.818 2.149 10.535", "In 10.587 7.366 4.177", "In 8.529 5.252 5.413", "In 2.811 3.421 3.686", "In 8.150 0.155 6.870", "In 6.732 11.626 3.621", "In 6.232 2.181 4.755", "In 1.791 1.287 0.905", "In 1.799 10.344 1.241", "In 9.628 1.620 10.215", "In 7.456 3.230 8.265", "In 8.432 4.232 2.269", "In 3.767 10.493 10.173", "In 0.172 7.217 1.122", "In 7.233 4.196 11.509", "In 9.282 7.729 0.784", "In 3.040 6.972 2.694", "In 10.454 10.896 8.704", "In 12.098 8.214 7.288", "In 10.432 7.939 10.015", "In 1.777 11.198 7.453", "In 0.475 0.486 3.813", "In 4.918 1.057 7.863", "In 1.550 5.303 6.001", "In 5.140 10.320 6.342", "In 10.417 5.168 7.818", "In 6.094 6.711 1.046", "In 11.084 3.606 4.290", "Hf 10.664 4.929 11.538", "Hf 5.410 2.674 1.354", "Hf 7.033 8.357 3.838", "Hf 1.888 9.171 4.825", "Hf 6.351 6.462 7.421", "Hf 3.516 8.071 8.122", "Hf 6.720 11.854 9.872", "Hf 11.280 2.128 7.174", "Hf 8.701 8.663 6.577", "Hf 6.720 8.136 10.238", "Zn 2.887 7.474 11.762", "Zn 2.153 4.658 12.145", "Zn 5.611 5.038 3.745", "Zn 5.013 12.051 0.581", "Zn 7.965 0.732 0.992", "Zn 4.538 4.071 7.189", "Zn 0.508 3.938 1.988", "Zn 0.632 0.150 10.454", "Zn 9.604 0.873 3.852", "Zn 11.332 10.617 5.543", "Zn 3.336 12.111 4.533", "Zn 7.539 10.173 0.639", "Zn 10.671 1.893 1.085", "Zn 0.234 2.921 10.225", "Zn 4.819 5.380 10.157", "Zn 4.947 9.385 1.166", "Zn 0.853 9.412 10.429", "Zn 4.305 6.866 5.237", "Zn 10.651 11.086 12.077", "Zn 9.749 10.247 2.842", "O 5.990 2.562 6.758", "O 0.534 4.797 10.826", "O 8.518 3.407 10.111", "O 7.798 7.312 2.191", "O 1.929 6.234 1.083", "O 4.873 2.825 3.296", "O 4.194 7.610 1.038", "O 6.239 4.732 1.702", "O 7.521 8.075 8.133", "O 8.863 5.154 0.384", "O 9.415 9.870 0.928", "O 8.643 11.783 9.417", "O 6.361 9.867 2.472", "O 2.389 7.044 4.850", "O 0.644 0.888 7.372", "O 11.154 1.593 5.044", "O 3.763 10.600 0.224", "O 0.114 1.887 2.131", "O 11.203 3.324 8.799", "O 9.177 1.768 7.697", "O 2.305 3.355 1.399", "O 5.942 9.963 9.922", "O 4.547 0.206 9.960", "O 10.900 2.896 11.597", "O 0.484 11.753 0.160", "O 10.908 8.019 2.272", "O 3.814 10.164 8.002", "O 10.123 8.707 8.092", "O 2.776 6.170 7.777", "O 6.558 1.589 9.297", "O 3.085 8.499 10.087", "O 7.310 4.034 4.162", "O 3.946 1.462 0.392", "O 1.903 8.823 2.789", "O 7.420 7.189 5.572", "O 1.738 11.009 9.649", "O 6.330 11.646 7.620", "O 12.007 8.626 5.148", "O 1.275 8.743 0.014", "O 5.430 5.419 5.924", "O 3.749 5.184 3.300", "O 8.532 11.887 2.588", "O 2.127 12.001 2.462", "O 0.105 6.071 7.382", "O 11.092 9.988 10.522", "O 2.185 1.582 4.484", "O 5.139 3.541 11.525", "O 6.904 9.886 5.269", "O 0.353 7.832 9.389", "O 9.806 5.376 3.703", "O 5.379 7.241 3.566", "O 9.073 8.883 4.253", "O 3.120 3.860 5.841", "O 9.916 6.972 6.179", "O 3.028 5.691 10.738", "O 0.518 3.458 6.555", "O 7.919 0.899 4.930", "O 11.245 0.588 9.427", "O 1.195 11.090 5.150", "O 8.579 8.145 10.930", "O 9.383 10.708 6.651", "O 6.394 6.159 11.213", "O 1.946 8.790 6.907", "O 3.316 0.316 6.739", "O 1.683 1.856 10.952", "O 3.678 10.086 4.848", "O 4.960 8.041 6.667", "O 3.556 2.641 8.470", "O 6.407 8.677 0.016", "O 11.553 5.103 1.152", "O 7.429 2.655 0.849", "O 5.260 0.211 4.830", "O 8.091 5.151 7.468", "O 9.779 2.660 2.752", "O 6.833 11.767 11.912", "O 10.126 3.915 6.143", "O 0.771 4.459 3.932", "O 10.958 11.420 3.802", "O 9.679 0.590 12.179", "O 5.806 4.711 8.607", "O 6.008 0.775 1.991", "O 12.022 10.414 7.409", "O 10.925 7.075 11.871", "O 5.244 7.196 9.060", "O 10.214 5.846 9.727"], "greatest_shear_stress_from_being_held_cubic_GPa": 2.7}, "network_in_r²SCAN": {"percent_of_atoms_by_their_number_of_bonds": {"In": {"4": 3, "5": 30, "6": 63, "7": 3}, "Hf": {"6": 70, "7": 30}, "Zn": {"4": 55, "5": 35, "6": 10}, "O": {"3": 20, "4": 79, "5": 1}}, "bonds'_quartiles_Å": {"In–O": [2.115, 2.174, 2.239], "Hf–O": [2.054, 2.112, 2.192], "Zn–O": [1.964, 2.003, 2.093]}, "percent_of_linked_polyhedra_that_share": {"a corner": 70, "an edge": 29, "a face": 1}, "radius_of_a_cell's_widest_void_to_the_nuclei_Å": 2.3, "Bragg_strength": 0.19, "percent_of_crystal-like_atoms": 2, "mean_Bader_charges_e": {"In": 1.94, "Hf": 2.69, "Zn": 1.31, "O": -1.31}}, "edge_states_in_HSE06": {"highest_filled": {"atoms_that_it_is_spread_over": 10, "percent_on": {"In": 5, "Hf": 1, "Zn": 4, "O": 90}}, "lowest_empty": {"atoms_that_it_is_spread_over": 121, "percent_on": {"In": 30, "Hf": 3, "Zn": 14, "O": 53}}}, "warnings_on_these_values": ["permittivities: soft_polar_mode", "DD-PBE0's ε∞: coarse_field_mesh"], "values": {"gap, in eV": {"r²SCAN": 1.5, "TASK": 2.4, "HSE06": 2.53, "HISS": 3.4, "DD-PBE0": 3.25, "DD-RSH-CAM": 3.96}, "valence edge against a reference at the O atoms, in eV": {"r²SCAN": -10.22, "TASK": -10.73, "HSE06": -10.99, "HISS": -12.0, "DD-PBE0": -11.41, "DD-RSH-CAM": -12.16}, "conduction edge against a reference at the O atoms, in eV": {"r²SCAN": -8.72, "TASK": -8.33, "HSE06": -8.45, "HISS": -8.6, "DD-PBE0": -8.16, "DD-RSH-CAM": -8.2}, "electron's effective mass, in m₀": {"r²SCAN": 0.275, "TASK": 0.327, "HSE06": 0.291}, "optical permittivity ε∞": {"r²SCAN": 4.42, "DD-PBE0": 4.0}, "ions' part of the static permittivity": {"r²SCAN": 13.1}, "density, in g/cm³": {"r²SCAN": 7.2}, "mean In–O bond, in Å": {"r²SCAN": 2.191}, "mean Hf–O bond, in Å": {"r²SCAN": 2.139}, "mean Zn–O bond, in Å": {"r²SCAN": 2.048}, "mean number of bonds of In": {"r²SCAN": 5.67}, "mean number of bonds of Hf": {"r²SCAN": 6.3}, "mean number of bonds of Zn": {"r²SCAN": 4.55}, "mean number of bonds of O": {"r²SCAN": 3.81}}, "ageing_in_r²SCAN": {"trials": 705, "distinct_lower_forms_found,_summed_over_their_rounds": 2, "lower_forms_taken": 2, "each_cell's_fall_in_energy_eV": [0.5], "like_trials_afterwards_at_random_sites": 24, "falls_of_over_0.04_eV_in_those": []}, "note_on_the_runs": "A run of the ageing, or of its test, holds up to about 50 relaxations, of which only the longest gives the steps and atoms below. A figure in a warning there is one run's.", "run_times": ["anneals by molecular dynamics, and relaxations with a learned potential, and not DFT, 3 runs (145 atoms): 122 to 850 s each on one shared H100.", "r²SCAN relaxation of the atoms and the volume, in our DFT code, 3 runs (145 atoms): 65 to 105 s each on 16 vCPUs (Intel Xeon).", "rough r²SCAN relaxations that age the cell, in our DFT code, 235 runs (144 to 146 atoms): 201 to 2,067 s each on 8 vCPUs (AMD EPYC, Intel Xeon).", "r²SCAN relaxations of the ageing's lower forms, in our DFT code, 2 runs (145 atoms): 120 to 126 s each on 16 vCPUs (Intel Xeon).", "permittivities by perturbation theory, in r²SCAN and then DD-PBE0, in our DFT code (145 atoms): 80 s on one H100.", "single points in r²SCAN, TASK, HSE06, HISS, DD-PBE0, DD-RSH-CAM, with the search for lower states, in our DFT code (145 atoms): 174 s on one H100.", "effective masses by perturbation theory, in r²SCAN, TASK and HSE06, in our DFT code (145 atoms): 20 s on one H100.", "r²SCAN relaxations that test the cell's ageing, in our DFT code (146 atoms): 2,798 s on 16 vCPUs (Intel Xeon)."]}